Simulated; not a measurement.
{"formula": "Zn2SnGeP4", "space_group": "I-4", "property": "infrared spectrum", "method": {"name": "r²SCAN, from the harmonic vibrations at Γ and the Born charges", "program": "dft", "known_error": "In our tests of r²SCAN on 200 measured infrared and Raman lines of 41 crystals, half of the frequencies were within 1.6% and nine in ten within 7%, soft ones worst, but no intensity was compared with a measurement."}, "notes": ["By symmetry, the optical modes are 3A, seen in Raman spectra alone; and 6B + 6E, seen in both Raman and infrared spectra.", "The lines are at their harmonic, transverse frequencies. Stability away from Γ wasn't calculated. Only some are described one by one, mostly the strongest. Intensities are areas, averaged over directions and for a mole of the formula as it's written. A relative one has the largest as 100. Brackets give the direction of the field that is absorbed. Only the main shares of the kinetic energy are given. A line with no motion named may still stretch bonds.", "The values leave out spin–orbit coupling.", "The remaining notes are on the crystal's structure and ground state.", "The gap in r²SCAN is typically 20 to 30% too narrow, by our tests."], "caution": "Some of these results are doubtful; see the notes after them.", "values": {"infrared_active_lines": 12, "strongest_line_cm-1": 339, "its_intensity_km_per_mol": 645, "total_intensity_km_per_mol": 2158, "highest_polar_longitudinal_frequency_cm-1": 382, "lines": [{"frequency_cm-1": 93, "symmetry": "E (⊥ c)", "relative_intensity": 0, "raman_active": true, "kinetic_energy": "Zn 49%, Sn 23%, P 18%"}, {"frequency_cm-1": 189, "symmetry": "E (⊥ c)", "relative_intensity": 6, "raman_active": true, "kinetic_energy": "Zn 58%, Ge 28%"}, {"frequency_cm-1": 317, "symmetry": "E (⊥ c)", "relative_intensity": 52, "raman_active": true, "kinetic_energy": "P 80%, Zn 18%", "motion": "stretches Zn–P"}, {"frequency_cm-1": 324, "symmetry": "B (∥ c)", "relative_intensity": 84, "raman_active": true, "kinetic_energy": "P 76%, Zn 17%", "motion": "stretches Zn–P"}, {"frequency_cm-1": 339, "symmetry": "E (⊥ c)", "relative_intensity": 100, "raman_active": true, "kinetic_energy": "P 79%"}, {"frequency_cm-1": 359, "symmetry": "E (⊥ c)", "relative_intensity": 65, "raman_active": true, "kinetic_energy": "P 76%, Ge 21%", "motion": "stretches Ge–P"}, {"frequency_cm-1": 370, "symmetry": "B (∥ c)", "relative_intensity": 21, "raman_active": true, "kinetic_energy": "P 83%", "motion": "stretches Ge–P"}, {"frequency_cm-1": 375, "symmetry": "B (∥ c)", "relative_intensity": 5, "raman_active": true, "kinetic_energy": "P 88%"}], "all_absorbing_lines_cm-1": [93, 108, 120, 129, 189, 223, 317, 324, 339, 359, 370, 375], "their_relative_intensities": [0, 1, 0, 0, 6, 1, 52, 84, 100, 65, 21, 5]}, "structure": {"cell": {"a": 5.548, "c": 11.037}, "sites": [["Zn", "2a", 0, 0, 0], ["Zn", "2c", 0, 0.5, 0.25], ["Sn", "2b", 0, 0, 0.5], ["Ge", "2d", 0, 0.5, 0.75], ["P", "8g", 0.2349, 0.2417, 0.8694]], "relaxed_in": "r²SCAN", "starting_structure": "a calculated one from the Open Quantum Materials Database"}, "ground_state": {"method": "r²SCAN", "program": "dft", "energy_above_hull_meV_per_atom": 7, "magnetic_order": "none"}, "notes_on_the_results": {"notes": ["The second strongest line, at 324 cm⁻¹, is 84% as strong as the strongest, so a small error could make them change places.", "The Born charges, as means over directions and each element's atoms, are 1.67 for Zn, 2.54 for Sn, 2.19 for Ge and −2.02 for P."]}, "run_times": {"this_property": ["r²SCAN DFPT Γ-point phonons, permittivity and Born charges with their ground state (8 atoms, 5×5×5 k-mesh, 6×6×6 k-mesh for the field's response in a reduced basis): 3.5 min on 16 vCPUs (AMD EPYC)."]}}